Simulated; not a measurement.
{"formula": "CaAu3AlSn", "space_group": "C2/c", "property": "relaxed structure and formation energy", "method": {"name": "r²SCAN", "program": "our DFT code", "known_error": "On alloys and other crystals with few anions or none in our tests, it missed measured formation enthalpies by 0.05 eV per atom and volumes by 1.5% on average. Its competing phases and elements may have used any of our builds. Put on one zero, their energies agreed within 0.13 meV per atom in nine of ten, but about one magnetic run in fifty ended in another state."}, "notes": ["A learned potential took the relaxation's first steps, and DFT finished it. No distortion of lower symmetry was looked for, except any that an order of spins or orbitals brings, so the crystal may be unstable against one.", "The values with spin–orbit coupling rest on a further run, with no atom moved. All the others leave it out. In our tests on six compounds, our DFT code and VASP differed by 0.01 eV per atom on average in the coupling's effect on the formation energy.", "The hull is built from a list of measured and predicted phases of these elements, in the same method. Most of those were relaxed by a learned potential and then loosely by DFT, which in a few left the potential's cell as it was.", "In our tests the cohesive energies of 22 transition metals missed by 0.4 eV per atom on average, and a compound carries its elements' errors in proportion.", "The states at the Fermi level are averaged over about 0.1 eV.", "A label such as Au1 counts that element's sites, in the structure's order.", "The formation energy is relative to fcc Ca, fcc Au, fcc Al and grey Sn.", "Our list of phases has no other structure of this formula, so none was compared.", "r²SCAN puts grey tin, the reference for Sn, about 0.1 eV per atom too far below white tin, the metal (against the real difference in Mehl et al., arXiv:2010.07168). So a metal's formation energy can be about 0.1 eV too high for each Sn atom, as our fit to measured intermetallics also finds, with a wide scatter. That changes its energy above the hull only where elemental Sn is a competing phase."], "values": {"formation_energy_eV_per_atom": -0.474, "energy_above_hull_meV_per_atom": 112, "cohesive_energy_eV_per_atom": 3.68, "band_gap_eV": 0.0, "states_at_fermi_level_per_eV_per_atom": 0.29, "unenhanced_sommerfeld_coefficient_mJ_per_K2_per_mol_of_atoms": 0.69, "density_g_per_cm3": 9.89, "volume_Å3_per_atom": 21.74, "magnetic_order": "none", "formation_energy_with_spin_orbit_eV_per_atom": -0.485, "band_gap_with_spin_orbit_eV": 0.0, "states_at_fermi_level_with_spin_orbit_per_eV_per_atom": 0.3, "dimensions_of_bonding": 3, "is_polar": false, "nearest_neighbours_Å": {"Au–Al": 2.54, "Au–Sn": 2.74, "Ca–Au": 3.02}, "neighbours": {"Ca": "8 Au (2 at 3.02, 4 at 3.14 and 2 at 3.42 Å), 1 Al at 3.45 Å, 4 Sn (2 at 3.65 and 2 at 3.74 Å) and 2 Ca at 3.69 Å", "Au1": "1 Al at 2.58 Å, 1 Sn at 2.74 Å, 2 Au at 2.95 Å and 4 Ca (2 at 3.02 and 2 at 3.42 Å)", "Au2": "2 Al at 2.54 and 2.56 Å, 2 Sn at 2.78 and 3.01 Å, 2 Au at 2.88 and 2.95 Å and 2 Ca at 3.14 Å", "Al": "5 Au (2 at 2.54, 2 at 2.56 and 1 at 2.58 Å), 2 Al at 3.01 Å and 1 Ca at 3.45 Å", "Sn": "5 Au (1 at 2.74, 2 at 2.78 and 2 at 3.01 Å) and 4 Ca (2 at 3.65 and 2 at 3.74 Å)"}, "shortest_distances_of_other_pairs_Å": {"Al–Sn": 3.7}, "lowest_mixture_of_other_formulas": [{"formula": "Ca2Au9Al3", "space_group": "C2/c", "share_of_atoms": 0.512, "formation_energy_eV_per_atom": -0.598, "structure_is_from": "Alexandria"}, {"formula": "CaAuSn", "space_group": "Pnma", "share_of_atoms": 0.281, "formation_energy_eV_per_atom": -0.802, "structure_is_from": "the Materials Project"}, {"formula": "Au2Sn3", "space_group": "Pnma", "share_of_atoms": 0.122, "formation_energy_eV_per_atom": -0.115, "structure_is_from": "our own calculations"}, {"formula": "AuAl2", "space_group": "Fm-3m", "share_of_atoms": 0.085, "formation_energy_eV_per_atom": -0.483, "structure_is_from": "the Materials Project"}], "energy_above_that_mixture_meV_per_atom": 112}, "structure": {"cell": {"a": 6.49, "b": 14.207, "c": 5.967, "beta": 108.5}, "sites": [["Ca", "4e", 0, 0.2296, 0.25], ["Au", "4e", 0, 0.8047, 0.25], ["Au", "8f", 0.2137, 0.4257, 0.4223], ["Al", "4e", 0, 0.9864, 0.25], ["Sn", "4e", 0, 0.6119, 0.25]], "relaxed_in": "r²SCAN", "before_relaxation": {"source": "a calculated one from the Alexandria database", "space_group": "C2/c", "cell": {"a": 6.565, "b": 14.3, "c": 6.035, "beta": 109.13}, "sites": [["Ca", "4e", 0, 0.2291, 0.25], ["Au", "4e", 0, 0.8036, 0.25], ["Au", "8f", 0.2151, 0.4247, 0.4214], ["Al", "4e", 0, 0.9862, 0.25], ["Sn", "4e", 0, 0.61, 0.25]]}}, "notes_on_the_results": {"notes": ["No lower state came from starting with parallel spins.", "Its electrons could fill whole bands, but these overlap the next by at least 0.93 eV."]}, "run_times": {"relaxation_and_ground_state": ["The learned potential PET-MAD, first guess at the structure, which DFT may not use (12 atoms): 10 s on 4 vCPUs (AMD EPYC).", "Our DFT code, r²SCAN single point, 2 runs (12 atoms): 17 s (40 k-points, spin-polarised) and 17 s (135 k-points, light settings) on 4 vCPUs (Intel Xeon).", "Our DFT code, r²SCAN single point, 3 runs (12 atoms): from 12 s (135 k-points, spin-polarised, light settings) to 17 s (336 k-points) on 16 vCPUs (Intel Xeon), summing to 41 s.", "Our DFT code, r²SCAN relaxation, 2 runs (12 atoms): 13 s (135 k-points, 6 steps) and 30 s (336 k-points, 4 steps) on 16 vCPUs (Intel Xeon).", "Our DFT code, r²SCAN single point with band energies (12 atoms, 192 k-points, bands at 280 k-points): 20 s on 16 vCPUs (Intel Xeon).", "Our DFT code, r²SCAN single point with density of states (12 atoms, 80 k-points, 640-point k-mesh for the density of states): 11 s on 16 vCPUs (Intel Xeon).", "Our DFT code, r²SCAN+SOC single point with density of states (12 atoms, 80 k-points, 640-point k-mesh for the density of states): 44 s on 16 vCPUs (Intel Xeon).", "Together these used 45 vCPU-minutes."]}}